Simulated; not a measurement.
{"material": "amorphous SiO₂/largely crystalline HfO₂ with an oxide layer of Sc, at 10.9×10¹⁴ cations/cm²", "family": "thinner and thicker dipole layers between amorphous silica and largely crystalline hafnia", "design": {"dopant": "Sc", "codopant": null, "share": 50, "cations": 12}, "added_cations_1e14_per_cm2": {"Sc": 10.88}, "method": "Learned potentials made this structure. NEP89 quenched the two films, and PET-MAD relaxed them, and then, with every mass set to 25 u, melted the middle of the stack at 5000 K, held it at 3200 K for 4.5 ps, cooled it to 1400 K in 9 ps and then to 100 K, and relaxed it. r²SCAN at 500 eV (PAW, Γ point, dipole correction) then relaxed it for up to 12 steps, towards 0.12 eV/Å. Atoms tagged 0 stayed where the potentials put them, and those tagged 2 moved as one body. The undoped stacks' and crystalline oxides' values were calculated beforehand in the DFT code, with the same PAW files. A threshold shift is the vacuum step of a blank, which is the same stack with a layer of HfO₂, less this stack's. The blank's layer has as many cations as this one. What HSE06 adds to the blank is taken from a blank with eight. No cell was tested for whether bonds still join the silica to the hafnia.", "check_against_measurements": "At this dose the method failed its check. With La, Al and Y, mean shifts from the blank were 0.37 V off, where predicting no shift gives 0.29, though the three came out in the measured order. From the stack with no layer, which wasn't the check's zero, they were 0.20 V off. The measured values were interpolated or scaled from other doses, and the other elements and quantities are unchecked at this one. Measured with Sc alone, in other stacks: −0.05 V for a whole film of its oxide, with fixed charge taken out (Adachi et al., ECS Transactions 11(4), 157, 2007).", "limits": "There is no silicon channel, gate metal or fixed charge, and the layer was put at the interface by hand. The potentials have no explicit long-range electrostatics. PET-MAD's energies favour large dipoles more than r²SCAN's do, so it probably exaggerates differences between layers. The slab's free faces can set its gap. The melt's height is fixed by an assumed volume for each oxide, which the added thickness mostly repeats.", "note": "This is one small glass. Its step scatters from glass to glass by 0.6 to 1.2 V, depending on the layer, so only the mean of many is a prediction. A state's shares are as the DFT code divides it among the atoms, and another division would give other shares.", "zero_of_the_shifts": "The blank only adds HfO₂ to HfO₂, which should shift nothing, yet its vacuum step lies 0.41 ± 0.05 V from that of the stack with no layer, for an unknown cause. So the zero of these shifts is unsure by about that much, and those from the blank were mostly more negative than the measured ones. This layer's mean shift is negative from the blank and positive from the stack with no layer, so the calculation doesn't show which way it moves a threshold.", "threshold_shift_of_all_cells_V": {"mean": -0.152, "standard_error": 0.078, "cells": 127, "mean_from_the_stack_with_no_layer": 0.263}, "r2SCAN": {"vacuum_step_hafnia_less_silica_eV": -1.639, "slab_gap_eV": 4.339, "highest_filled_state_shares": {"O": 0.94, "Si": 0.02, "Hf": 0.01, "Sc": 0.03}, "lowest_empty_state_shares": {"O": 0.4, "Si": 0.0, "Hf": 0.58, "Sc": 0.03}, "threshold_shift_V": -0.192, "largest_force_left_eV_per_angstrom": 0.105, "dopants": {"Sc": {"effective_coordination_number": 4.86, "oxygen_bond_angstrom": 2.068, "share_of_its_oxygens_on_Si": 0.43, "share_of_its_oxygens_on_Hf": 0.57}}, "Si_O_Si_bridges": 39, "oxygens_on_one_Si": 17, "O_O_bonds": 0}, "structure_from_the_learned_potentials": {"cell_angstrom": [10.5, 10.5, 30.0], "elements": "O Si O Si O O O Si Si Si Si O O O O O O O Si O O O O O O O O Si Si O O O Si Si Si Si O O O O O Si O Si Si O O Si O O O Si Si Si O O Si O O O O O O O O O O Si Si O O Si O O O Hf Hf O O O O Hf Hf O O Hf O O O Hf Hf O Hf O O O O O O Hf Hf Hf O Hf Hf O O O O O O O O O Hf Hf Hf O O O O Hf Hf O O O Hf O O Hf O Hf Hf O Hf O O O O Hf O O O O O O O Sc O Sc Sc O O Sc Sc O Sc O O O O O Sc O O O O Sc Sc Sc Sc Sc O O", "tags": "000111001000100001110011001000101100001100001110000111111100111110111110122111221122221221111121112222111211111111122221222222111121212122122222111111111111111111111111111111", "positions_angstrom": [[5.39, 8.342, 5.886], [2.246, 3.444, 5.97], [2.34, 6.485, 7.954], [3.78, 7.791, 11.207], [9.055, 5.262, 10.678], [4.383, 0.397, 13.872], [1.194, 2.421, 5.253], [0.856, 8.887, 6.469], [7.97, 4.272, 10.052], [4.861, 2.137, 6.585], [2.404, 6.354, 6.325], [0.125, 1.775, 7.578], [9.731, 9.19, 10.414], [1.341, 10.381, 6.031], [5.27, 7.155, 8.202], [6.27, 3.005, 6.597], [5.158, 4.375, 8.445], [3.151, 3.696, 10.022], [1.185, 1.293, 11.264], [3.806, 5.622, 15.768], [3.773, 2.955, 5.678], [7.704, 4.504, 8.481], [9.835, 1.079, 11.658], [4.935, 3.532, 12.816], [3.962, 6.274, 5.956], [1.108, 8.76, 8.066], [2.55, 8.052, 10.138], [6.443, 4.4, 7.45], [5.823, 9.786, 6.5], [7.312, 9.922, 5.911], [7.69, 0.178, 10.473], [1.628, 7.661, 5.73], [6.011, 3.106, 11.714], [7.81, 4.338, 15.456], [0.986, 2.712, 8.558], [5.941, 8.342, 9.058], [6.418, 5.698, 6.458], [5.719, 9.681, 8.129], [7.178, 2.028, 12.278], [1.296, 10.222, 11.662], [4.353, 1.982, 8.136], [0.433, 1.247, 6.074], [5.031, 0.62, 6.026], [8.786, 10.09, 6.464], [10.224, 9.827, 11.816], [5.15, 8.349, 10.468], [3.795, 6.243, 11.611], [1.553, 7.498, 8.968], [9.752, 8.802, 6.201], [9.444, 0.815, 5.612], [1.853, 4.984, 5.635], [2.614, 5.193, 16.728], [0.131, 5.129, 10.341], [3.851, 9.339, 14.061], [3.67, 8.654, 12.599], [2.692, 4.138, 13.855], [8.247, 1.519, 11.153], [2.009, 2.216, 12.219], [0.121, 3.906, 9.205], [8.699, 10.322, 8.079], [7.54, 8.267, 9.324], [6.741, 4.425, 11.099], [6.73, 5.545, 15.028], [0.446, 6.565, 9.66], [1.335, 1.626, 9.728], [2.088, 3.343, 7.569], [0.933, 4.84, 11.728], [8.439, 9.596, 9.501], [4.435, 3.15, 9.261], [8.476, 2.712, 10.136], [6.99, 2.98, 15.066], [5.295, 6.881, 6.6], [3.161, 2.366, 19.234], [7.696, 0.594, 24.743], [7.367, 9.344, 22.93], [4.801, 5.801, 20.644], [7.218, 0.58, 19.54], [0.748, 7.562, 20.949], [10.136, 0.598, 24.692], [4.839, 9.35, 22.734], [5.303, 0.599, 16.825], [4.246, 2.298, 17.436], [1.005, 4.093, 23.219], [2.444, 4.092, 24.745], [4.886, 7.598, 24.692], [8.841, 5.844, 24.319], [8.193, 4.494, 17.078], [7.695, 4.093, 24.747], [2.118, 2.343, 22.931], [9.727, 2.468, 20.526], [9.861, 6.294, 16.923], [8.244, 2.201, 18.921], [7.014, 3.924, 18.734], [3.445, 0.38, 20.689], [2.445, 0.592, 24.745], [5.761, 9.446, 19.123], [8.668, 7.643, 20.856], [5.957, 0.61, 21.147], [7.368, 2.345, 22.932], [3.59, 5.843, 24.32], [3.591, 9.342, 24.319], [6.255, 4.095, 23.22], [0.632, 4.059, 21.057], [9.766, 5.916, 20.547], [7.232, 7.704, 19.261], [2.117, 9.344, 22.93], [5.938, 3.968, 21.027], [8.788, 6.598, 18.592], [2.47, 3.598, 17.175], [3.498, 7.491, 20.374], [0.517, 2.368, 18.925], [5.722, 2.106, 19.082], [2.311, 0.876, 17.291], [4.304, 2.505, 15.384], [4.541, 2.373, 20.71], [1.004, 0.594, 23.219], [8.841, 2.344, 24.32], [10.136, 4.099, 24.689], [10.09, 2.351, 22.735], [5.988, 7.641, 21.077], [7.696, 7.593, 24.744], [1.005, 7.594, 23.217], [8.841, 9.343, 24.319], [2.445, 7.592, 24.743], [10.089, 9.353, 22.733], [10.089, 5.852, 22.733], [4.536, 9.236, 20.701], [0.663, 0.695, 21.092], [8.682, 0.658, 20.919], [1.807, 7.508, 19.074], [2.118, 5.842, 22.93], [9.857, 9.39, 20.593], [6.255, 7.594, 23.219], [4.939, 8.553, 15.048], [6.254, 0.593, 23.218], [3.448, 4.332, 20.66], [7.368, 5.843, 22.933], [10.136, 7.599, 24.69], [8.865, 7.572, 15.714], [3.59, 2.343, 24.321], [4.84, 2.349, 22.736], [4.885, 4.098, 24.692], [4.886, 0.595, 24.691], [4.839, 5.852, 22.735], [0.974, 2.472, 14.899], [0.557, 5.713, 18.986], [7.326, 9.955, 15.032], [4.896, 9.146, 17.165], [0.856, 9.448, 19.17], [0.711, 4.321, 14.197], [4.962, 4.34, 14.846], [9.281, 4.645, 14.826], [6.232, 5.821, 19.23], [1.868, 0.722, 19.482], [3.003, 4.483, 11.838], [5.365, 2.409, 10.408], [9.206, 9.523, 15.118], [0.731, 7.711, 17.231], [6.437, 7.829, 17.265], [8.376, 9.464, 19.061], [9.708, 9.293, 13.186], [8.624, 4.266, 20.28], [6.034, 1.067, 14.976], [10.408, 0.126, 16.288], [1.091, 5.367, 16.023], [3.142, 8.782, 17.99], [2.855, 5.86, 18.215], [1.612, 9.498, 16.695], [6.774, 7.612, 15.396], [2.832, 2.086, 14.07], [1.909, 4.089, 19.359], [0.724, 1.934, 16.806], [2.477, 9.437, 14.927], [5.49, 3.85, 17.355]]}, "structure_after_r2SCAN": {"cell_angstrom": [10.5, 10.5, 30.0], "elements": "O Si O Si O O O Si Si Si Si O O O O O O O Si O O O O O O O O Si Si O O O Si Si Si Si O O O O O Si O Si Si O O Si O O O Si Si Si O O Si O O O O O O O O O O Si Si O O Si O O O Hf Hf O O O O Hf Hf O O Hf O O O Hf Hf O Hf O O O O O O Hf Hf Hf O Hf Hf O O O O O O O O O Hf Hf Hf O O O O Hf Hf O O O Hf O O Hf O Hf Hf O Hf O O O O Hf O O O O O O O Sc O Sc Sc O O Sc Sc O Sc O O O O O Sc O O O O Sc Sc Sc Sc Sc O O", "tags": "000111001000100001110011001000101100001100001110000111111100111110111110122111221122221221111121112222111211111111122221222222111121212122122222111111111111111111111111111111", "positions_angstrom": [[5.39, 8.342, 5.886], [2.246, 3.444, 5.97], [2.34, 6.485, 7.954], [3.764, 7.828, 11.163], [9.056, 5.255, 10.674], [4.445, 0.615, 13.487], [1.194, 2.421, 5.253], [0.856, 8.887, 6.469], [7.974, 4.266, 10.043], [4.861, 2.137, 6.585], [2.404, 6.354, 6.325], [0.125, 1.775, 7.578], [9.743, 9.183, 10.364], [1.341, 10.381, 6.031], [5.27, 7.155, 8.202], [6.27, 3.005, 6.597], [5.158, 4.375, 8.445], [3.147, 3.7, 10.0], [1.165, 1.294, 11.227], [3.681, 5.98, 15.491], [3.773, 2.955, 5.678], [7.704, 4.504, 8.481], [9.812, 1.074, 11.617], [4.905, 3.635, 12.731], [3.962, 6.274, 5.956], [1.108, 8.76, 8.066], [2.555, 8.069, 10.094], [6.443, 4.4, 7.45], [5.823, 9.786, 6.5], [7.312, 9.922, 5.911], [7.675, 0.156, 10.47], [1.628, 7.661, 5.73], [5.995, 3.139, 11.687], [7.664, 4.558, 15.228], [0.986, 2.712, 8.558], [5.941, 8.342, 9.058], [6.418, 5.698, 6.458], [5.719, 9.681, 8.129], [7.148, 2.038, 12.258], [1.278, 10.23, 11.624], [4.353, 1.982, 8.136], [0.433, 1.247, 6.074], [5.031, 0.62, 6.026], [8.786, 10.09, 6.464], [10.213, 9.828, 11.766], [5.163, 8.356, 10.468], [3.792, 6.302, 11.632], [1.553, 7.498, 8.968], [9.752, 8.802, 6.201], [9.444, 0.815, 5.612], [1.853, 4.984, 5.635], [2.469, 5.519, 16.41], [0.124, 5.139, 10.32], [3.75, 9.667, 13.777], [3.532, 8.79, 12.45], [2.615, 4.203, 13.79], [8.214, 1.511, 11.134], [1.966, 2.252, 12.158], [0.121, 3.906, 9.205], [8.699, 10.322, 8.079], [7.54, 8.252, 9.309], [6.753, 4.44, 11.083], [6.546, 5.687, 14.729], [0.437, 6.577, 9.656], [1.345, 1.608, 9.696], [2.088, 3.343, 7.569], [0.918, 4.879, 11.716], [8.432, 9.585, 9.487], [4.433, 3.15, 9.252], [8.464, 2.702, 10.12], [6.992, 3.125, 14.89], [5.295, 6.881, 6.6], [2.815, 2.62, 18.88], [7.303, 0.871, 24.341], [6.974, 9.621, 22.528], [4.41, 6.1, 20.227], [6.874, 0.843, 19.136], [0.386, 7.825, 20.518], [9.743, 0.876, 24.29], [4.446, 9.627, 22.331], [5.196, 0.827, 16.61], [3.995, 2.509, 17.128], [0.612, 4.37, 22.816], [2.052, 4.369, 24.343], [4.493, 7.875, 24.29], [8.448, 6.121, 23.916], [7.943, 4.786, 16.855], [7.302, 4.37, 24.345], [1.725, 2.62, 22.528], [9.38, 2.74, 20.124], [9.634, 6.454, 16.569], [7.917, 2.47, 18.544], [6.683, 4.202, 18.421], [3.083, 0.64, 20.312], [2.053, 0.87, 24.342], [5.468, 9.675, 18.791], [8.312, 7.922, 20.51], [5.598, 0.886, 20.743], [6.975, 2.622, 22.529], [3.197, 6.12, 23.917], [3.198, 9.619, 23.916], [5.862, 4.372, 22.818], [0.275, 4.344, 20.645], [9.438, 6.201, 20.121], [6.921, 7.952, 18.909], [1.725, 9.621, 22.528], [5.578, 4.261, 20.635], [8.532, 6.906, 18.254], [2.336, 3.924, 16.831], [3.12, 7.791, 20.019], [0.187, 2.659, 18.527], [5.398, 2.424, 18.74], [2.03, 1.202, 16.882], [4.176, 2.585, 15.117], [4.186, 2.66, 20.339], [0.611, 0.871, 22.817], [8.448, 2.621, 23.918], [9.743, 4.376, 24.287], [9.697, 2.628, 22.332], [5.612, 7.895, 20.695], [7.303, 7.87, 24.342], [0.612, 7.871, 22.814], [8.448, 9.62, 23.917], [2.052, 7.869, 24.34], [9.696, 9.63, 22.331], [9.696, 6.13, 22.331], [4.181, 9.508, 20.314], [0.294, 0.99, 20.684], [8.32, 0.922, 20.522], [1.474, 7.808, 18.669], [1.725, 6.119, 22.528], [9.498, 9.664, 20.184], [5.862, 7.871, 22.816], [4.655, 8.81, 14.846], [5.862, 0.87, 22.816], [3.094, 4.596, 20.292], [6.975, 6.12, 22.53], [9.744, 7.876, 24.287], [8.521, 7.7, 15.439], [3.198, 2.62, 23.918], [4.447, 2.626, 22.334], [4.492, 4.375, 24.289], [4.493, 0.872, 24.288], [4.446, 6.129, 22.333], [0.685, 2.681, 14.623], [0.256, 5.967, 18.53], [7.108, 10.086, 14.755], [4.67, 9.406, 16.864], [0.52, 9.732, 18.778], [0.641, 4.54, 13.943], [4.757, 4.514, 14.733], [9.18, 4.952, 14.74], [5.889, 6.094, 18.857], [1.53, 0.991, 19.102], [3.035, 4.504, 11.812], [5.378, 2.418, 10.384], [8.951, 9.608, 14.964], [0.459, 8.02, 16.786], [6.161, 8.047, 16.944], [8.056, 9.733, 18.66], [9.674, 9.289, 13.122], [8.277, 4.546, 19.907], [5.96, 1.287, 14.715], [10.144, 0.341, 16.006], [0.976, 5.702, 15.686], [2.842, 9.123, 17.651], [2.631, 6.18, 17.922], [1.396, 9.799, 16.297], [6.482, 7.756, 15.085], [2.599, 2.038, 14.047], [1.594, 4.35, 18.963], [0.321, 2.151, 16.469], [2.358, 10.14, 14.532], [5.223, 4.097, 16.927]]}, "run_times": ["melt and quench of 2 cells with the learned potential PET-MAD, 64 runs (174 atoms): 2,165 to 7,647 s each on 4 vCPUs (AMD EPYC, Intel Xeon).", "r²SCAN relaxation, 128 runs (174 atoms): 92 to 1,336 s each on 16 vCPUs (AMD EPYC, Intel Xeon).", "HSE06 single point, 4 runs (174 atoms): 486 to 856 s each on 16 vCPUs (AMD EPYC, Intel Xeon)."]}